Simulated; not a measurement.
{"property": "how strain changes a point defect's energies", "host": "rock-salt ZrN", "formula": "ZrN", "defect": "Si on a site of Zr", "symbol": "Si_Zr", "method": "Plane-wave PAW DFT, in a supercell of 128 sites with 6×6×6 k-points, Methfessel–Paxton smearing of 0.2 eV and the defect's own symmetry, at 0 K and without vibrations, dispersion or spin–orbit coupling. It started on that site and was rattled and relaxed, and no other site was searched. PBEsol relaxed the atoms to 0.005 eV/Å without strain, and to 0.01 at each strain of the series. r²SCAN and RPBE each moved the atoms again, without strain. Each method has its own lattice and elastic constants, and its cutoff's middle is 510 eV in PBEsol, 570 eV in r²SCAN and 510 eV in RPBE. Each relaxed cell was searched for lower electronic states of that symmetry. A strained one starts from the unstrained structure and magnetic order, so another form may come lower under strain. Dipoles come from the stress less the perfect supercell's, averaged over the defect's own symmetry.", "known_error": "On about 4×4×4 k-points the main method (PBEsol, or RPBE in Fe, Co and Ni) missed 63 measured volumes of solutes and vacancies in elemental metals by just over 25% of their mean size on average, with every clear sign right, which narrowly fails a mark that was set beforehand. It was worst in iron and for both vacancies that were checked, whose contractions came out about twice the measured ones. No compound was checked. The series' departures from straight lines depend on the k-mesh, and are unsure.", "definitions": "Strain and stress are positive in tension. The conventional cell's a lies along x and its b in the plane of x and y, and tensors are listed as xx, yy, zz, yz, xz and xy. The elastic dipole is minus the formation energy's slope in the strain, with the atoms' chemical potentials fixed. The relaxation volume is that energy's slope in the pressure, where 1 Å³ is 6.24 meV/GPa. It's the crystal's change of volume at a fixed number of sites. An atom's listed neighbours are only its nearest, and may leave out bonds that are over about a tenth longer. Under biaxial strain the crystal is a film on the named plane with a free face, and under uniaxial stress a bar along the named direction with free sides, both by linear elasticity.", "notes": [], "host_crystal": {"space_group": "Fm-3m", "a_b_c_Å": {"PBEsol": [4.552, 4.552, 4.552], "r²SCAN": [4.586, 4.586, 4.586], "RPBE": [4.619, 4.619, 4.619]}, "volume_per_atom_Å3": {"PBEsol": 11.79, "r²SCAN": 12.06, "RPBE": 12.32}, "bulk_modulus_GPa": {"PBEsol": 269, "r²SCAN": 262, "RPBE": 237}, "elastic_constants_in_PBEsol_GPa": {"C11": 582, "C12": 112, "C44": 124}}, "structure_in_PBEsol": {"point_group_within_0.04_Å": "m-3m", "in_words": "One Si has 6 N at 2.04 Å, and lies on a site of Zr, which in the perfect crystal has 6 neighbours at a mean 2.28 Å.", "nearest_atoms_Å": ["Si 0.00 0.00 0.00", "N 2.04 0.00 0.00", "N 0.00 0.00 -2.04", "N 0.00 0.00 2.04", "N 0.00 -2.04 0.00", "N 0.00 2.04 0.00", "N -2.04 0.00 0.00"]}, "Bader_charges_and_volumes_in_PBEsol": "Si +2.59 e and 4.9 Å³; the perfect host's N -1.87 e and 12.0 Å³; the perfect host's Zr +1.87 e and 11.6 Å³", "elastic_dipole_eV": {"PBEsol": [-9.9, -9.9, -9.9, 0.0, 0.0, 0.0], "r²SCAN": [-10.4, -10.4, -10.4, 0.0, 0.0, 0.0], "RPBE": [-8.4, -8.4, -8.4, 0.0, 0.0, 0.0]}, "relaxation_volume_Å3": {"PBEsol": -5.9, "r²SCAN": -6.4, "RPBE": -5.7}, "slopes_of_the_formation_energy": {"meV_per_%_of_biaxial_strain": {"(0 0 1)": {"PBEsol": 160, "r²SCAN": 164, "RPBE": 132}}, "meV_per_%_of_strain_under_uniaxial_stress": {"[1 0 0]": {"PBEsol": 67, "r²SCAN": 68, "RPBE": 54}}}, "agreement_of_the_methods": "Each of the defect's volumes and slopes has 3 methods. Of the 3 that aren't close to zero, they agree on every sign, and their range is a median 19% of the largest size.", "series_in_PBEsol": {"hydrostatic_pressure": {"volume_change_%": [-1.5, 0.0, 1.5], "pressure_GPa": [4.17, 0.0, -3.89], "defect": {"change_in_formation_energy_meV": [-156, 0, 141], "mean_distance_from_Si_to_its_6_nearest_N_Å": [2.023, 2.036, 2.049]}}, "biaxial_strain_on_(0 0 1)": {"strain_%": [-2.0, -1.0, 0.0, 1.0, 2.0], "stress_GPa": [-14.84, -6.95, 0.0, 6.1, 11.43], "volume_change_per_unit_strain": 1.61, "defect": {"change_in_formation_energy_meV": [-405, -181, 0, 140, 247], "mean_distance_from_Si_to_its_6_nearest_N_Å": [2.005, 2.021, 2.036, 2.05, 2.063]}}, "uniaxial_stress_along_[1 0 0]": {"strain_%": [-1.0, 0.0, 1.0], "stress_GPa": [-5.77, 0.0, 5.15], "volume_change_per_unit_strain": 0.68, "defect": {"change_in_formation_energy_meV": [-77, 0, 57], "mean_distance_from_Si_to_its_6_nearest_N_Å": [2.03, 2.036, 2.042]}}}, "run_times": ["PBEsol relaxation, in the DFT code (128 atoms): 90 s on 32 vCPUs (Intel Xeon).", "PBEsol relaxation and search for lower states of the perfect supercell, in the DFT code (128 atoms): 114 s on 32 vCPUs (Intel Xeon).", "PBEsol relaxation and search for lower states, in the DFT code (128 atoms): 169 s on 32 vCPUs (AMD EPYC).", "PBEsol relaxations and searches for lower states under strain of the perfect supercell, in the DFT code, 3 runs (128 atoms): 236 to 870 s each on 32 vCPUs (AMD EPYC, Intel Xeon).", "PBEsol relaxations and searches for lower states under strain, in the DFT code, 3 runs (128 atoms): 530 to 999 s each on 32 vCPUs (AMD EPYC, Intel Xeon).", "r²SCAN relaxation and search for lower states of the perfect supercell, in the DFT code (128 atoms): 167 s on 32 vCPUs (Intel Xeon).", "r²SCAN relaxation and search for lower states, in the DFT code (128 atoms): 282 s on 32 vCPUs (AMD EPYC).", "RPBE relaxation and search for lower states of the perfect supercell, in the DFT code (128 atoms): 165 s on 32 vCPUs (Intel Xeon).", "RPBE relaxation and search for lower states, in the DFT code (128 atoms): 323 s on 32 vCPUs (Intel Xeon)."]}